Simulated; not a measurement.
{"formula": "AgCuGa2Te2Se2", "space_group": "C2", "property": "band gap", "method": {"name": "HSE06, without phonons or spin–orbit coupling, but for the values that name the coupling", "program": "dft", "known_error": "In our tests on 80 compounds of Cu or Ag, HSE06 missed the measured gap by 0.35 eV on average, and was usually too narrow."}, "notes": ["The change that spin–orbit coupling makes to the gap is from HSE06 made self-consistent with it."], "values": {"band_gap_eV": 1.19, "gap_type": "direct", "valence_top_at": "Γ", "conduction_bottom_at": "Γ", "least_direct_gap_eV": 1.19, "band_gap_with_spin_orbit_eV": 1.03, "least_direct_gap_with_spin_orbit_eV": 1.03}, "structure": {"cell": {"a": 8.379, "b": 11.562, "c": 5.909, "beta": 134.19}, "sites": [["Ag", "2a", 0, 0, 0], ["Cu", "2b", 0, 0.7796, 0.5], ["Ga", "2a", 0, 0.5098, 0], ["Ga", "2b", 0, 0.2718, 0.5], ["Te", "4c", 0.2379, 0.6479, 0.985], ["Se", "4c", 0.2314, 0.3857, 0.4658]], "relaxed_in": "r²SCAN+rVV10", "starting_structure": "a calculated one from the Materials Project"}, "ground_state": {"method": "r²SCAN+rVV10", "program": "dft", "energy_above_hull_meV_per_atom": 34, "band_gap_eV": 0.6, "band_gap_with_spin_orbit_eV": 0.48, "magnetic_order": "none"}, "run_times": {"this_property": ["HSE06 single point with band energies (8 atoms, 75 k-points, bands at 2 k-points): 1.8 min on 16 vCPUs (AMD EPYC).", "HSE06 single point (8 atoms, 16 k-points): 17 s on 16 vCPUs (AMD EPYC).", "HSE06+SOC single point (8 atoms, 16 k-points): 2.4 min on 16 vCPUs (AMD EPYC).", "Together these used 71 vCPU-minutes."]}}